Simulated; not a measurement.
{"formula": "Ti8FeGa2", "space_group": "Immm", "property": "orbital make-up of the electronic states", "method": {"name": "r²SCAN, with Löwdin's projections of the states", "program": "our DFT code", "known_error": "In our tests on 61 crystals, our DFT code and VASP agreed within 0.05 eV on a centre and 1 point on a share nine times in ten, but another choice of orbitals often changes a share by 10 to 60% of itself, and typically moves a centre by 0.1 eV, or by 0.3 for an early metal's d and 0.7 for a metal's p."}, "notes": ["Our DFT code projects the states on free atoms' orbitals, made orthogonal by Löwdin's method, and our own script averages over energy, so counts and shares are approximate.", "A shell's centre is the mean energy of the middle 80% of its filled states, over all its element's atoms, and its marks are the means around their 10% and 90% points. Its count includes its share of the bonds, so a formally empty shell has one too.", "Energies are from the Fermi level, and states are counted down to −12 eV, or −17 for Ti 3d, Ga 4s and Ga 4p. A shell may have gaps between its marks, so its centre is a mean and needn't be a level. Weight in a distant band can pull a mark far out, and the centre too.", "Densities of states are of both spins, and are converged to about 5%, except beside narrow peaks and in dips. Those at the Fermi level are averaged over about 0.1 eV, so beside a steep edge they take in its tail.", "The rest of the states lies in shells that aren't named, such as most elements' outer s, or in no orbital, as between the atoms. Most metals' empty p shells aren't projected on, so their neighbours' counts and shares take in part of that weight.", "The remaining notes are on the crystal's structure and ground state.", "r²SCAN puts the magnetic metals Cr, Fe and Co too low in energy beside many of their compounds, so one that has been made can seem unstable, most of all where that element is among its competing phases.", "r²SCAN can give a metal moments that are too large, or that the real one lacks, and can choose the wrong order."], "structure": {"cell": {"a": 4.534, "b": 5.996, "c": 12.987}, "sites": [["Ti", "4g", 0, 0.2619, 0], ["Ti", "4i", 0, 0, 0.1775], ["Ti", "8l", 0, 0.2336, 0.369], ["Fe", "2b", 0, 0.5, 0.5], ["Ga", "4j", 0.5, 0, 0.3124]], "relaxed_in": "r²SCAN", "starting_structure": "a calculated one from the Alexandria database"}, "values": {"filled_shells": {"Ti 3d": {"electrons_per_atom": 2.9, "centre_eV": -1.47, "lower_mark_eV": -3.3, "upper_mark_eV": -0.3}, "Fe 3d": {"electrons_per_atom": 6.9, "centre_eV": -2.36, "lower_mark_eV": -3.0, "upper_mark_eV": -1.3}, "Ga 4s": {"electrons_per_atom": 1.2, "centre_eV": -6.94, "lower_mark_eV": -8.0, "upper_mark_eV": -4.2}, "Ga 4p": {"electrons_per_atom": 2.8, "centre_eV": -2.5, "lower_mark_eV": -4.3, "upper_mark_eV": -1.0}}, "states_at_the_fermi_level_per_eV_per_atom": 0.61, "mean_states_per_eV_per_atom_in_ranges_from_the_fermi_level": {"−1.5 to 0 eV": 0.98, "−0.3 to 0 eV": 0.75, "0 to 0.3 eV": 0.68, "0 to 1.5 eV": 1.05}, "shares_at_the_fermi_level_percent": {"Ti 3d": 84, "Fe 3d": 5, "Ga 4p": 4, "the rest": 8}, "states_at_the_fermi_level_per_eV_per_atom_of_its_element": {"Ti 3d": 0.71, "Fe 3d": 0.31, "Ga 4s": 0.008, "Ga 4p": 0.13}}, "ground_state": {"method": "r²SCAN", "program": "our DFT code", "energy_above_hull_meV_per_atom": 56, "magnetic_order": "antiferromagnetic"}, "notes_on_the_results": {"notes": ["Within 1.5 eV of the Fermi level the density of states, per eV and atom and averaged over about 0.1 eV, is highest (1.38) at −0.65 eV. It stays above half of that from −2.98 to −0.12 eV, which reaches beyond those 1.5 eV. Within 1.5 eV of the Fermi level it is lowest (0.61) at the Fermi level."]}, "run_times": {"this_property": ["Our DFT code, r²SCAN single point with density of states (22 atoms, 144 k-points, 825-point k-mesh for the density of states, spin-polarised): 5.3 min on 16 vCPUs (Intel Xeon)."]}}